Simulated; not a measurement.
{"formula": "Cu2SnO3", "space_group": "Imm2", "property": "optical response and colour of a metal", "method": {"name": "r²SCAN", "program": "dft", "known_error": "In our tests on 21 metals, its reflectance near 633 nm missed the measured one by 4 percentage points in the median, but by 19 to 28 in copper, TiN and AuAl₂, and in an earlier test by 38 in VN."}, "notes": ["The spectrum is that of independent particles, without local fields or spin–orbit coupling. The free electrons' damping isn't calculated, but taken as 0.1 eV. The transitions between bands are smeared by 0.1 eV, and their lifetimes, which would smooth peaks and dips, are left out.", "A reflectance is a flat surface's at normal incidence, and the colour is that of its mirror reflection in daylight. They and ε are means over polarisations. The film is free-standing and has that mean ε, and the sunlight is AM1.5G. The sphere is far smaller than the wavelength, and a value for a range is a mean over photon energy.", "r²SCAN puts the filled d bands of Cu too high, so any transitions from them begin too low, in a true metal by some tenths of an eV. Correlation, which makes the electrons of a narrow d band heavier, is left out, so the real plasma energies are probably lower.", "The remaining notes are on the crystal's structure and ground state.", "r²SCAN puts Cu's and Ag's filled d levels too high, so such a compound's gap is typically 0.8 to 1.5 eV too narrow, and can close."], "caution": "Some of these results are doubtful; see the notes after them.", "structure": {"cell": {"a": 3.398, "b": 11.093, "c": 4.128}, "sites": [["Cu", "4d", 0, 0.2908, 0], ["Sn", "2a", 0, 0, 0.0141], ["O", "2b", 0, 0.5, 0.2587], ["O", "4d", 0, 0.1489, 0.2837]], "relaxed_in": "r²SCAN", "starting_structure": "a guess, made by putting other elements into a known structure and scaling its cell"}, "values": {"unscreened_plasma_energy_of_free_electrons_eV": null, "polarisation_of_plasmon_and_onset": "none, as they are those of the mean ε", "lowest_plasmon_eV": null, "interband_onset_eV": null, "reflectance_percent": {"450 nm": 16, "550 nm": 20, "633 nm": 22, "650 nm": 23}, "permittivity_at_633_nm": {"ε1": 2.4, "ε2": 4.5}, "interband_ε2": {"0.5 eV": 12, "0.75 eV": 7.4, "1 eV": 9.3, "1.25 eV": 9.1, "1.5 eV": 6.6, "2 eV": 4.4, "3 eV": 2.6, "5 eV": 3.4}, "colour_CIELAB": {"L*": 52, "a*": -1, "b*": 8, "C*": 8}, "sunlight_absorbed_by_an_opaque_piece_percent": 74, "daylight_through_a_10_nm_film_percent": 66, "width_of_hyperbolic_range_eV": 0.0, "absorption_of_a_small_sphere_in_water_um2_per_um3": {"400 to 700 nm": 20, "700 to 1350 nm": 11}, "mean_interband_ε2_from_800_to_2500_nm": 8.7}, "ground_state": {"method": "r²SCAN", "program": "dft", "energy_above_hull_meV_per_atom": 345, "magnetic_order": "none"}, "notes_on_the_results": {"notes": ["In this method it is a semimetal, whose few free carriers depend on how the Fermi level is smeared. Their plasma energy comes out about 0.9 eV (1.0 along a, 0.8 along b and 0.9 along c), which is too rough to count as a value, and the plasmon gets none either.", "Up to 8 eV, the mean ε₂ of the transitions between bands has local peaks of 11 at 1.1 eV and 3.4 at 5.0 eV. It is already over 1 at 0.3 eV, the lowest energy that is looked at, so no onset is given.", "At 633 nm, depending on the polarisation, it reflects 25% along a, 22% along b and 19% along c, a contrast of 6 points.", "Between 0.5 and 5 eV, a small sphere of it in water absorbs with its most prominent peak at 3.00 eV, where its cross-section for each volume is 23 μm² per μm³ and ε is 1.3 + 3.1i for the polarisation that absorbs most. By 5 eV that cross-section has risen further, to 28. The sphere's plasmon needs ε₁ near −3.5 and a small ε₂.", "The remaining notes are on the crystal's structure and ground state.", "The crystal's relaxation moved far from the starting structure.", "Another structure of this formula, one built by analogy in space group P6_322, lies 225 meV per atom below the crystal."]}, "run_times": {"this_property": ["r²SCAN single point with independent-particle optics (6 atoms, 784 k-points, 26 empty bands): 11 min on 4 vCPUs (AMD EPYC)."]}}